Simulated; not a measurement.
{"series": "A molecule breaks one of a surface atom's bonds (the etchant: HF; the proton's relay: H₂O; the surface: Si(100)-(2×1), with one H on each dimer atom; the site: 1; the atom's end groups: F; the atom's bonds to the solid: 3; the atom's replaced neighbours: 1 Ge; the kind of bond: one to the solid)", "what_changes": "the bond", "about": "These values are gathered from the members' own records, and the series may have further members that aren't given here. A pair of members is compared in the methods that have both. The methods disagree on it if two put it in opposite orders, each by more than any stated margin, and it's otherwise too close to tell if one is within that margin. Signs are counted likewise. A percentage is null where the mean size is within the margin. Agreement between methods doesn't show that they're right.", "quantities": [{"quantity": "the adsorption energy, in eV", "methods_and_checks": ["Plane-wave PAW DFT on slabs in the DFT code, with no zero-point terms. A learned potential proposed the structures, r²SCAN+rVV10 converged them, and any other method is a single point on those. Where 17 saddles from the same search were set against experiments, mostly for small molecules on silicon and metals, r²SCAN+rVV10's energy from the gas was off by 0.38 eV on average (70% of their mean size), and too low in 16. Against seven measured activation energies of eliminations from silanes, halodisilanes and germanes in the gas, r²SCAN+rVV10 with zero-point terms was off by 0.18 eV on average (8%), and missed our mark on the changes between like reactions (0.28 eV off, or about 100% of their mean size). On those molecules ωB97M-V (7%) and CCSD(T) (5%) met our marks. The highest step of one atom's removal didn't predict the measured activation energies of eight whole etches of Si and SiO₂, and missed our mark. Three of those, all by halogens or their atoms, had a stage for which no path to a stable product was found, and the other five were off by 0.8 eV on average (about 80%). RPBE has no dispersion term, so can put a state that dispersion binds, as it does a large adsorbed molecule, far too high. The methods' agreement is therefore also counted without it."], "members": [{"member": "to *Ge (a back bond)", "note": "Its own record lists a doubt. Its path starts with one bond already parted, for which no saddle was located.", "r²SCAN+rVV10": -0.91, "HSE06-D3(BJ)": -0.79, "rev-vdW-DF2": -0.8, "RPBE": -0.06, "ωB97M-V": -0.86}, {"member": "to *Si (a back bond)", "note": "Its own record lists a doubt. Its path starts with one bond already parted, for which no saddle was located.", "r²SCAN+rVV10": -0.88, "HSE06-D3(BJ)": -0.78, "rev-vdW-DF2": -0.8, "RPBE": -0.27, "ωB97M-V": -0.84}, {"member": "to *SiH (a dimer bond)", "note": "Its own record lists a doubt.", "r²SCAN+rVV10": -0.91, "HSE06-D3(BJ)": -0.79, "rev-vdW-DF2": -0.8, "RPBE": -0.06, "ωB97M-V": -0.86}], "agreement": {"margin": 0.03, "all methods but RPBE": {"on_each_member's_sign": {"agree": 3, "disagree": 0}, "on_each_pair's_order": {"agree": 0, "disagree": 0, "too_close_to_tell": 3}}, "all methods": {"on_each_member's_sign": {"agree": 3, "disagree": 0}, "on_each_pair's_order": {"agree": 0, "disagree": 0, "too_close_to_tell": 3}}, "HSE06-D3(BJ) against r²SCAN+rVV10": {"on_each_member's_sign": {"agree": 3, "disagree": 0}, "on_each_pair's_order": {"agree": 0, "disagree": 0, "too_close_to_tell": 3}, "mean_difference": 0.113, "mean_absolute_difference_as_percent_of_the_mean_size": 12.6, "mean_absolute_difference_in_changes_between_members_as_percent_of_their_mean_size": null}, "rev-vdW-DF2 against r²SCAN+rVV10": {"on_each_member's_sign": {"agree": 3, "disagree": 0}, "on_each_pair's_order": {"agree": 0, "disagree": 0, "too_close_to_tell": 3}, "mean_difference": 0.1, "mean_absolute_difference_as_percent_of_the_mean_size": 11.1, "mean_absolute_difference_in_changes_between_members_as_percent_of_their_mean_size": null}, "ωB97M-V against r²SCAN+rVV10": {"on_each_member's_sign": {"agree": 3, "disagree": 0}, "on_each_pair's_order": {"agree": 0, "disagree": 0, "too_close_to_tell": 3}, "mean_difference": 0.0467, "mean_absolute_difference_as_percent_of_the_mean_size": 5.2, "mean_absolute_difference_in_changes_between_members_as_percent_of_their_mean_size": null}, "RPBE against r²SCAN+rVV10": {"on_each_member's_sign": {"agree": 3, "disagree": 0}, "on_each_pair's_order": {"agree": 0, "disagree": 0, "too_close_to_tell": 3}, "mean_difference": 0.77, "mean_absolute_difference_as_percent_of_the_mean_size": 85.6, "mean_absolute_difference_in_changes_between_members_as_percent_of_their_mean_size": null}}}, {"quantity": "the reaction energy, in eV", "methods_and_checks": ["Plane-wave PAW DFT on slabs in the DFT code, with no zero-point terms. A learned potential proposed the structures, r²SCAN+rVV10 converged them, and any other method is a single point on those. Where 17 saddles from the same search were set against experiments, mostly for small molecules on silicon and metals, r²SCAN+rVV10's energy from the gas was off by 0.38 eV on average (70% of their mean size), and too low in 16. Against seven measured activation energies of eliminations from silanes, halodisilanes and germanes in the gas, r²SCAN+rVV10 with zero-point terms was off by 0.18 eV on average (8%), and missed our mark on the changes between like reactions (0.28 eV off, or about 100% of their mean size). On those molecules ωB97M-V (7%) and CCSD(T) (5%) met our marks. The highest step of one atom's removal didn't predict the measured activation energies of eight whole etches of Si and SiO₂, and missed our mark. Three of those, all by halogens or their atoms, had a stage for which no path to a stable product was found, and the other five were off by 0.8 eV on average (about 80%). RPBE has no dispersion term, so can put a state that dispersion binds, as it does a large adsorbed molecule, far too high. The methods' agreement is therefore also counted without it."], "members": [{"member": "to *Ge (a back bond)", "note": "Its own record lists a doubt.", "r²SCAN+rVV10": -0.73, "HSE06-D3(BJ)": -0.5, "rev-vdW-DF2": -0.58, "RPBE": -0.19, "ωB97M-V": -0.7}, {"member": "to *Si (a back bond)", "note": "Its own record lists a doubt.", "r²SCAN+rVV10": -0.9, "HSE06-D3(BJ)": -0.67, "rev-vdW-DF2": -0.78, "RPBE": -0.38, "ωB97M-V": -0.92}, {"member": "to *SiH (a dimer bond)", "note": "Its own record lists a doubt.", "r²SCAN+rVV10": -1.59, "HSE06-D3(BJ)": -1.38, "rev-vdW-DF2": -1.43, "RPBE": -0.97, "ωB97M-V": -1.64}], "agreement": {"margin": 0.03, "all methods but RPBE": {"on_each_member's_sign": {"agree": 3, "disagree": 0}, "on_each_pair's_order": {"agree": 3, "disagree": 0}}, "all methods": {"on_each_member's_sign": {"agree": 3, "disagree": 0}, "on_each_pair's_order": {"agree": 3, "disagree": 0}}, "HSE06-D3(BJ) against r²SCAN+rVV10": {"on_each_member's_sign": {"agree": 3, "disagree": 0}, "on_each_pair's_order": {"agree": 3, "disagree": 0}, "mean_difference": 0.223, "mean_absolute_difference_as_percent_of_the_mean_size": 20.8, "mean_absolute_difference_in_changes_between_members_as_percent_of_their_mean_size": 2.3}, "rev-vdW-DF2 against r²SCAN+rVV10": {"on_each_member's_sign": {"agree": 3, "disagree": 0}, "on_each_pair's_order": {"agree": 3, "disagree": 0}, "mean_difference": 0.143, "mean_absolute_difference_as_percent_of_the_mean_size": 13.4, "mean_absolute_difference_in_changes_between_members_as_percent_of_their_mean_size": 4.7}, "ωB97M-V against r²SCAN+rVV10": {"on_each_member's_sign": {"agree": 3, "disagree": 0}, "on_each_pair's_order": {"agree": 3, "disagree": 0}, "mean_difference": -0.0133, "mean_absolute_difference_as_percent_of_the_mean_size": 3.1, "mean_absolute_difference_in_changes_between_members_as_percent_of_their_mean_size": 9.3}, "RPBE against r²SCAN+rVV10": {"on_each_member's_sign": {"agree": 3, "disagree": 0}, "on_each_pair's_order": {"agree": 3, "disagree": 0}, "mean_difference": 0.56, "mean_absolute_difference_as_percent_of_the_mean_size": 52.2, "mean_absolute_difference_in_changes_between_members_as_percent_of_their_mean_size": 11.6}}}]}